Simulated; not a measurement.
{"formula": "Cs2PaBr2Cl4", "space_group": "C2/m", "property": "band gap and magnetic moments under pressure", "method": {"name": "r²SCAN+rVV10, from cells of slightly less and more volume with the shape and atoms relaxed, at 0 K", "program": "dft", "known_error": "In our tests of r²SCAN on nine mostly stiff crystals without moments, the gap's dE/d ln V was on average 1.0 eV from the measured one and its dE/dP 7 meV per GPa, though a soft crystal's error per GPa can be many times that, and those tests say nothing of a magnet's slopes."}, "notes": ["The slopes leave out spin–orbit coupling, which can change them.", "The remaining notes are on the crystal's structure and ground state.", "Few compounds of Pa have been made, so a missing competing phase is likelier than usual.", "A partly filled 5f shell has several states in r²SCAN, and a calculation can end in one that is up to 0.1 eV per atom above the lowest, with another gap and another ranking of the magnetic orders.", "r²SCAN puts the filled 5f levels of protactinium too high and the empty ones too low, so the real gap may be much wider than r²SCAN's, as it was by 1.5 to 2 eV in our tests of three dioxides.", "With spin–orbit coupling a gap in r²SCAN+rVV10 is usually too narrow, so it needn't be nearer the real one than the gap without.", "r²SCAN+rVV10 can choose the wrong magnetic order, or give one to a crystal that really has none."], "caution": "Some of these results are doubtful; see the notes after them.", "values": {"gap_slope_with_pressure_meV_per_GPa": -7.2, "gap_slope_with_log_volume_eV": 0.12, "least_direct_gap_slope_with_log_volume_eV": 0.12, "log_moment_slope_with_log_volume": 0.03, "hydrostatic_bulk_modulus_GPa": 16.9}, "structure": {"cell": {"a": 13.281, "b": 7.53, "c": 6.087, "beta": 91.32}, "sites": [["Cs", "4i", 0.3394, 0, 0.262], ["Pa", "2a", 0, 0, 0], ["Br", "4i", 0.1759, 0, 0.753], ["Cl", "8j", 0.0815, 0.254, 0.2442]], "relaxed_in": "r²SCAN+rVV10", "starting_structure": "a calculated one from the Alexandria database"}, "ground_state": {"method": "r²SCAN+rVV10", "program": "dft", "energy_above_hull_meV_per_atom": 3, "band_gap_eV": 1.23, "band_gap_with_spin_orbit_eV": 1.02, "magnetic_order": "ferromagnetic", "kind_of_order_is_decided_in_this_method": false}, "notes_on_the_results": {"notes": ["With 2% less and more volume (steps of 0.02 in ln V), and the shape and atoms relaxed, in the same magnetic order, the pressure changes by +0.36 and −0.32 GPa, which is a bulk modulus of 16.9 GPa. Each 1% of volume changes a by 0.32%, b by 0.29% and c by 0.40%, and the angles too.", "The r²SCAN+rVV10 gap changes by −3 meV when squeezed and by +2 meV when stretched, so dE/d ln V is 0.12 eV and dE/dP is −7.2 meV per GPa.", "The gap stays direct, so the least direct gap has nearly the same slope.", "The integral of the spin density's size, which is 0.14 μB per atom, changes by −0.04% when squeezed and by +0.06% when stretched, so d ln m/d ln V is 0.03. The net moment doesn't change.", "A slope of under 1 eV in the volume is within the method's error, so even its sign is unsure.", "The remaining notes are on the crystal's structure and ground state.", "The ground state's moments on protactinium are the spins alone, without the orbital moments that spin–orbit coupling brings. The real moments on protactinium, and their order, may be quite different, or they may vanish.", "The magnetic order is undecided, since the lowest states are too close to rank with confidence.", "The gap depends on the order: in r²SCAN+rVV10 and on the same k-points, another state, with opposed spins and no net moment, has a gap that is 0.08 eV wider."]}, "run_times": {"this_property": ["r²SCAN+rVV10 relaxation in a fixed cell, 9 runs (9 atoms, 120 k-points, spin-polarised): from 37 s (3 steps) to 97 s (5 steps) on 16 vCPUs (Intel Xeon), summing to 9.9 min.", "r²SCAN+rVV10 single point with band energies, 3 runs (9 atoms, 120 k-points, bands at 53 k-points, spin-polarised): 16 to 28 s each on 16 vCPUs (Intel Xeon), summing to 68 s.", "Together these used 2.9 vCPU-hours."]}}